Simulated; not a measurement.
{"formula": "SrTbAuTe3", "space_group": "Cmcm", "property": "effective masses", "method": {"name": "r²SCAN+rVV10 without spin–orbit coupling or phonons, as the bare bands' conductivity masses, averaged over each edge's carriers at 300 K", "program": "Our DFT code and BoltzTraP2 26.3.1", "known_error": "We have no test with 4f electrons in the core, and in our tests against HSE06 with spin–orbit coupling, r²SCAN's mean masses were 8% off for the electrons of 12 semiconductors and 13% off for the holes of nine, which were mostly too light."}, "notes": ["A carrier's mass is the harmonic mean over directions.", "The distance to the next band is the least at one k-point, among the states within 0.1 eV of the edge.", "Spin–orbit coupling on its heavy atoms can change the masses markedly.", "Real 4f levels, which are left out, can lie within the gap, and then take the place of a band edge.", "Coordinates of k are in the reciprocal axes of the conventional cell.", "The remaining notes are on the crystal's structure and ground state.", "Tb is calculated as trivalent, with its 4f electrons held in the core, so their moment and levels are left out. Its PAW file is pslibrary's, regenerated with an added f projector that was set by agreement with VASP.", "Without spin–orbit coupling, a narrow gap in r²SCAN+rVV10 of a compound of Sb, Te, Hg or Tl can be too wide as well as too narrow.", "With spin–orbit coupling a gap in r²SCAN+rVV10 is usually too narrow, so it needn't be nearer the real one than the gap without.", "The ground state's values with spin–orbit coupling are our DFT code's without it, plus the changes that VASP finds in r²SCAN, since our DFT code can't add it with our PAW files that hold 4f electrons in the core."], "caution": "The crystal's structure or ground state is in some doubt; see the notes after the results.", "structure": {"cell": {"a": 4.355, "b": 14.645, "c": 11.342}, "sites": [["Sr", "4c", 0, 0.2363, 0.25], ["Tb", "4a", 0, 0, 0], ["Au", "4c", 0, 0.5327, 0.25], ["Te", "4c", 0, 0.9117, 0.25], ["Te", "8f", 0, 0.3555, 0.5552]], "relaxed_in": "r²SCAN+rVV10", "starting_structure": "a calculated one from the Alexandria database"}, "values": {"electron_mass_mₑ": 0.71, "electron_masses_by_direction_mₑ": {"along a": 0.34, "along c": 1.4, "along b": 1.8}, "electron_density_of_states_mass_mₑ": 1.2, "effective_density_of_conduction_states_at_300_K_per_cm3": 3.2e+19, "conduction_bottom_at": "near k = (0, 0.84, 0)", "distance_to_the_next_conduction_band_eV": 0.0, "hole_mass_mₑ": 0.38, "hole_masses_by_direction_mₑ": {"along a": 0.18, "along c": 0.76, "along b": 1.1}, "hole_density_of_states_mass_mₑ": 0.5, "effective_density_of_valence_states_at_300_K_per_cm3": 8.8e+18, "valence_top_at": "Γ", "distance_to_the_next_valence_band_eV": 0.04}, "ground_state": {"method": "r²SCAN+rVV10", "program": "our DFT code", "energy_above_hull_meV_per_atom": 10, "magnetic_order_without_4f_moments": "none"}, "notes_on_the_results": {"notes": ["The remaining notes are on the crystal's structure and ground state.", "The ground state's band edges weren't searched for again with spin–orbit coupling, so its gap with that may be too wide."]}, "run_times": {"this_property": ["Our DFT code, r²SCAN+rVV10 single point with band energies, 6 runs (12 atoms, 80 k-points): from 13 s (bands at 40 k-points) to 54 s (bands at 320 k-points) on 16 vCPUs, summing to 2.2 min.", "Our DFT code, r²SCAN+rVV10 single point with band energies (12 atoms, 80 k-points, bands at 1 k-point): 43 s on 4 vCPUs (Intel Xeon).", "BoltzTraP2, band interpolation and Boltzmann transport (12 atoms, 5 bands, 409 irreducible k-points): 16 s on 4 vCPUs (Intel Xeon).", "Together these used 40 vCPU-minutes."]}}